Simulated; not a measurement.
{"formula": "SrRuO3", "space_group": "Pnma", "property": "lattice thermal conductivity", "of": {"temperature_K": 600}, "method": {"name": "the phonons' Boltzmann equation with three-phonon, four-phonon and isotope scattering but none by electrons or spins, and wave-like tunnelling between branches, on forces from r²SCAN", "program": "The DFT code, phono3py 4.13 and FourPhonon 1.3, with our own scripts for the force constants", "known_error": "In our test on six metals, against the lattice's part in published calculations that have the electrons' scattering, three came within 15% and three were about 2 to 4 times too high, and four carbides and nitrides that we checked for their high values were 4 to 9 times too high."}, "notes": ["The crystal is taken as perfectly ordered, and any mixing of its elements on one kind of site, as in a solid solution, would usually lower the conductivity, and greatly if their masses differ widely.", "The conductivity is a mean over directions, for the perfect lattice as it is at 0 K, whether or not that survives to this temperature.", "The force constants were fitted to the forces in 70 randomly displaced supercells, without the long-range forces of Born charges, which need a gap.", "The forces are those of its ferromagnetic order at 0 K. Heat that the spins carry is left out, and so is their scattering of phonons.", "In r²SCAN the crystal has no gap, or one of under 0.1 eV. Heat that electrons carry, which is most of a good metal's, is left out, and so is their scattering of phonons. In our test, InAs, InSb and black phosphorus, whose calculated gaps are under 0.1 eV, came within 13% of their measured conductivities. Cu, TiC and θ-TaN came within 15% of the lattice's part in published calculations that have that scattering, but W was 4 times as high. Al was about 2 to 3.5 times as high as published even without it.", "The strongest bonds set the cubic forces' share, which says little of a loosely held atom.", "The carriers' medians are weighted by the heat that each mode carries, and that of the free path needn't be the product of the other two. These medians follow whichever modes still carry the heat, so more scattering can raise them.", "Branches are counted from the lowest at each wavevector.", "The phonons' mesh has 405 wavevectors, and a listed mode's share of the heat is that of all its equivalent wavevectors together. The modes nearest Γ also stand for the longer waves that the mesh misses, so their shares, and those of the lowest frequencies, depend on the mesh. The four-phonon rates are sampled at random, so the lifetime and share of a mode that is scattered mostly that way can be far off.", "Tunnelling between branches is in the conductivity, and is left out of the shares of the heat and of the medians. Tunnelling isn't calculated again for any figure in grains, with one isotope or without four-phonon scattering.", "The grains' walls are taken to scatter every phonon.", "The heat capacity and the diffusivity too are the vibrations' alone.", "The supercells' electrons are smeared by 0.2 eV, which weakens any anomaly that comes from the Fermi surface.", "Wavevectors q are in the reciprocal axes of the conventional cell.", "The remaining notes are on the crystal's structure and ground state.", "Without a U, r²SCAN can turn an insulating oxide or halide with moments into a metal.", "r²SCAN can give a metal moments that are too large, or that the real one lacks, and can choose the wrong order."], "caution": "Some of these results are doubtful; see the notes after them.", "values": {"conductivity_W_per_m_K": 2.4, "conductivity_by_axis_W_per_m_K": {"a": 2.6, "b": 2.4, "c": 2.3}, "isotopically_pure_conductivity_W_per_m_K": 2.4, "conductivity_in_100_nm_grains_W_per_m_K": 2.1, "lattice_thermal_diffusivity_mm2_per_s": 0.75, "isochoric_heat_capacity_MJ_per_m3_K": 3.23, "heat_carriers": {"median_free_path_nm": 5.5, "median_speed_km_per_s": 3.0, "median_lifetime_ps": 2.2, "percent_of_heat_capacity_that_carries_half_the_heat": 1.1}, "frequency_below_which_heat_is_carried_cm-1": {"50%": 74, "90%": 542}, "percent_of_heat_by_frequency_cm-1": {"0 to 100": 60, "100 to 200": 15, "200 to 300": 9, "300 to 400": 4, "400 to 500": 1, "500 to 600": 11}, "percent_of_heat_by_branch": {"1": 21, "2": 18, "3": 19, "4": 1, "5": 1, "6": 1, "7 to 60": 39}, "modes_that_carry_the_most_heat": [{"branch": 3, "at": "q = (1/9, 0, 0)", "equivalent_wavevectors": 2, "frequency_cm-1": 44, "speed_km_per_s": 6.4, "lifetime_ps": 15, "percent_of_heat": 4.4}, {"branch": 3, "at": "q = (0, 1/5, 1/9)", "equivalent_wavevectors": 4, "frequency_cm-1": 72, "speed_km_per_s": 6.3, "lifetime_ps": 5.5, "percent_of_heat": 3.3}, {"branch": 3, "at": "q = (0, 0, 1/9)", "equivalent_wavevectors": 2, "frequency_cm-1": 43, "speed_km_per_s": 6.2, "lifetime_ps": 9.1, "percent_of_heat": 2.6}, {"branch": 3, "at": "q = (1/9, 1/5, 1/9)", "equivalent_wavevectors": 8, "frequency_cm-1": 83, "speed_km_per_s": 5.5, "lifetime_ps": 2.9, "percent_of_heat": 2.3}, {"branch": 1, "at": "q = (0, 0, 1/9)", "equivalent_wavevectors": 2, "frequency_cm-1": 23, "speed_km_per_s": 3.4, "lifetime_ps": 26, "percent_of_heat": 2.2}, {"branch": 1, "at": "q = (1/9, 0, 0)", "equivalent_wavevectors": 2, "frequency_cm-1": 23, "speed_km_per_s": 3.4, "lifetime_ps": 25, "percent_of_heat": 2.2}, {"branch": 3, "at": "q = (1/9, 1/5, 0)", "equivalent_wavevectors": 4, "frequency_cm-1": 70, "speed_km_per_s": 5.7, "lifetime_ps": 4.1, "percent_of_heat": 2.1}, {"branch": 1, "at": "q = (1/9, 0, 1/9)", "equivalent_wavevectors": 4, "frequency_cm-1": 29, "speed_km_per_s": 3.0, "lifetime_ps": 17, "percent_of_heat": 2.0}], "heat_capacity_weighted_anharmonic_linewidth_percent_of_frequency": 5.5, "cubic_forces_at_classical_thermal_displacements_percent_of_harmonic": 25, "four_phonon_percent_of_heat_carrying_phonons_scattering": 20, "tunnelling_percent_of_conductivity": 22}, "structure": {"cell": {"a": 5.543, "b": 7.848, "c": 5.579}, "sites": [["Sr", "4c", 0.0227, 0.25, 0.4968], ["Ru", "4a", 0, 0, 0], ["O", "4c", 0.4957, 0.25, 0.556], ["O", "8d", 0.2206, 0.5291, 0.7208]], "relaxed_in": "r²SCAN", "starting_structure": "a calculated one from the Materials Project"}, "ground_state": {"method": "r²SCAN", "program": "dft", "energy_above_hull_meV_per_atom": 0, "magnetic_order": "ferromagnetic"}, "notes_on_the_results": {"notes": ["The conductivity would be 22% higher without four-phonon scattering, and unchanged in the relaxation-time approximation.", "Our own correction for the longest sound waves, which phono3py's mesh samples poorly, gives 10% of the conductivity.", "At 600 K its phonons are strongly damped. Heat then also shifts their frequencies, which is left out, and can change the value by a third or more.", "A separate calculation of its harmonic spectrum, by frozen waves, found no imaginary mode at its own wavevectors.", "The remaining notes are on the crystal's structure and ground state.", "The ground state leaves out spin–orbit coupling, which is strong on Ru, and can change or remove the moments, and with them the order and any gap."]}, "run_times": {"this_property": ["Drawing of randomly displaced supercells: 2 s on 4 vCPUs (Intel Xeon).", "r²SCAN single point, 74 runs (spin-polarised): from 1.9 min (60 atoms, 30 k-points) to 34 min (100 atoms, 36 k-points) on 16 vCPUs, summing to 10 h.", "phono3py and FourPhonon, phonon Boltzmann transport with three-phonon scattering and randomly sampled four-phonon processes, after a fit of force constants to given forces (20 atoms, 405 three-phonon q-points): 4.7 min on 16 vCPUs (Intel Xeon).", "Together these used 166 vCPU-hours."]}}